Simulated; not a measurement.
{"film": "amorphous In–Zn oxide (In:Zn = 2:1)", "defect": "an oxygen vacancy", "method": "Plane-wave PAW DFT in VASP 6.6.1, with the potentials In_d, Ga_d_GW, Zn, O and H, at 450 eV, in a periodic amorphous cell of about 72 metal atoms, made self-consistent at the one k-point (¼, ¼, ¼). Each run begins with a rough one in PBEsol, which in a charged cell gives a BRMIX warning, as it starts from neutral atoms. Every run is a single point at a structure that r²SCAN relaxed in our DFT code, in a cell that a learned potential had quenched. A defect's structure is a minimum from a search about one site. It needn't be the lowest there, nor its charge the stable one. The cell has one defect for about 100 O, and a uniform background cancels any charge. Its O are matched to the perfect film's by the least movement, which also names any vacant site, and a distance from the defect is from the nearest of that site and its H. r²SCAN and LAK are meta-GGAs, and HSE06 is a screened hybrid. A quadrupole coupling, as NMR sees it, is C_Q = eQV_zz/h, where V_zz is the largest principal value in size of the electric field gradient at the nucleus, with the atoms at rest and no spin. η is that tensor's asymmetry, from 0 to 1, and near 1 the sign of C_Q means little. Q is 2.85783 for ²H, −25.58 for ¹⁷O, 772 for ¹¹⁵In, 107 for ⁷¹Ga and 122 for ⁶⁷Zn, in mb (Pyykkö, Mol. Phys. 116, 1328, 2018), the last good to 8%. The cores are frozen, so their polarisation is left out. The atoms described are any H, any hydroxyl's O, the nearest metal to any H on metal and, where electrons are trapped, the nearby metal or pair of metals whose spheres gain most s electrons in r²SCAN. Beside an H, those must also match the metals that hold the electrons in our DFT code. If that leaves no O or no metal, the most changed one is added, which is that within 4 Å whose 1s level the defect moves most, up or down. In, Ga and Zn count as bonded to O within 2.65, 2.35 and 2.5 Å, and to H within 2.45, 2.2 and 2.25, and H to O within 1.3.", "film's_making": "The film is modelled by 8 cubic, periodic and stoichiometric cells of 168 atoms, with no surface and no hydrogen of their own. A learned potential cooled each from a melt, at 30 K/ps from 1,900 to 700 K, at no pressure. Most compositions were cooled more slowly, but those like this one then tend to crystallise. r²SCAN relaxed the cells to zero pressure, though a cube keeps a shear stress of about 1 GPa, and aged them: it put a vacancy (neutral, and +2) or a proton at each O, or a hydride beside each metal atom, relaxed, undid that and relaxed again, and kept any form that was over 0.04 eV lower with no O–O or metal–metal bond. A wider search can still find lower ones. A sputtered or ALD film isn't made so, and its structure may differ.", "known_errors": "Against PySCF's r²SCAN with all electrons in 11 small molecules, the gradients at In, Ga and Zn were on average 10 to 12% too small with the usual potentials, and 2 to 4% with semicore ones, which free the next s and p shells. With either they were about 4% too small at O, and 3% too large at H. In four cells of amorphous InGaZnO₄, semicore potentials raised In's by 10%, Ga's by 9% and Zn's by 4%. No value here is corrected for that. In five defects' cells with the usual potentials, a cutoff of 600 eV or four k-points moved an element's in r²SCAN by under 1% on average. No larger cell was tried, and no second code has repeated a film.", "lab_check": "Against seven measured couplings of Zn, Ga and O in crystalline oxides and hydroxides, r²SCAN's median miss was 20%, which misses our bar of 15%, LAK's 20% and HSE06's 18%. r²SCAN's were 20 to 26% too small at three Ga, 43% at the one Zn, and up to 17% too large at three O. With semicore potentials, which we tried afterwards, its median miss was 18%. We found none at In or H, or in a film.", "series": "Quadrupole couplings: oxygen vacancies in amorphous In–Zn oxide (In:Zn = 2:1)", "cell": {"name": "cell 6, site 154", "atoms_with_no_defect": "In48 Zn24 O96", "side_Å": 13.01, "film's_density_g/cm³": 6.48}, "charge": "0", "metals_about_the_vacant_site_in_the_perfect_film": "In3", "atoms_within_4_Å_of_the_defect_or_described_below,_by_their_numbers_in_this_cell,_xyz_in_Å": "the vacant site: 0.00 0.00 0.00; In 2: 0.32 -0.56 -1.58; In 32: -1.18 1.65 -0.52; O 90: -2.64 0.49 0.79; O 159: -0.55 2.35 1.42; O 164: 2.26 1.08 -1.46; O 92: -0.90 -2.52 1.43; O 81: -1.30 -2.02 -2.04; O 108: 1.97 -1.91 -1.93; O 74: 2.89 -1.17 1.46; In 33: -2.66 -1.52 1.57; O 146: -0.12 3.13 -1.59; O 122: 0.36 0.36 -3.47; O 151: -2.20 1.10 -2.55; In 46: -0.84 -3.43 -0.46; O 73: 0.15 -0.90 3.53; In 24: -3.12 -0.73 -1.99; In 28: -2.18 1.60 2.65; Zn 61: 3.30 -0.45 -1.93; In 7: 2.84 -2.71 0.06; In 6: 2.17 -0.44 3.27", "about_this_form": ["In r²SCAN this form's highest filled level lies over the conduction edge or within 0.3 eV of it, so in a larger cell the band may take its electrons."], "nuclei": [{"nucleus": "¹⁷O of atom 122", "is": "the most changed O within 4 Å", "neighbours_(and_how_many_O_each_metal_has)": "Zn at 1.99 Å (4 O), In at 2.09 Å (6 O), In at 2.11 Å (4 O), In at 2.22 Å (6 O)", "from_the_defect_Å": 3.51, "in_the_perfect_film": "Zn at 1.99 Å (4 O), In at 2.03 Å (5 O), In at 2.09 Å (6 O), In at 2.23 Å (6 O)", "moved_from_there_Å": 0.05, "in_the_perfect_film_in_r²SCAN": {"C_Q_MHz": 3.61, "η": 0.66}, "C_Q_MHz": {"r²SCAN": 3.14, "LAK": 3.0, "HSE06": 3.25}, "η": {"r²SCAN": 0.72, "LAK": 0.63, "HSE06": 0.73}}, {"nucleus": "¹¹⁵In of atom 2", "is": "a metal with a share of the trapped electrons", "neighbours": "O at 2.11, 2.16, 2.23 and 2.54 Å; nearest metal In at 2.87 Å", "from_the_defect_Å": 1.7, "in_the_perfect_film": "O at 2.03, 2.04, 2.08, 2.11 and 2.64 Å; nearest metal Zn at 2.92 Å", "moved_from_there_Å": 0.38, "s_electrons_gained_in_r²SCAN": 0.16, "in_the_perfect_film_in_r²SCAN": {"C_Q_MHz": -138, "η": 0.87}, "C_Q_MHz": {"r²SCAN": -231, "LAK": -249, "HSE06": -254}, "η": {"r²SCAN": 0.39, "LAK": 0.36, "HSE06": 0.35}}, {"nucleus": "¹¹⁵In of atom 32", "is": "a metal with a share of the trapped electrons", "neighbours": "O at 2.11, 2.17, 2.20, 2.27 and 2.34 Å; nearest metal In at 2.87 Å", "from_the_defect_Å": 2.09, "in_the_perfect_film": "O at 2.10, 2.15, 2.16, 2.17, 2.24 and 2.28 Å; nearest metal Zn at 3.03 Å", "moved_from_there_Å": 0.15, "s_electrons_gained_in_r²SCAN": 0.07, "in_the_perfect_film_in_r²SCAN": {"C_Q_MHz": 88, "η": 0.84}, "C_Q_MHz": {"r²SCAN": 150, "LAK": 153, "HSE06": 160}, "η": {"r²SCAN": 0.2, "LAK": 0.3, "HSE06": 0.24}}], "other_atoms_within_4_Å": {"columns": "the atom (and its neighbours), its distance from the defect in Å, C_Q in MHz in the perfect film in r²SCAN, the same here in r²SCAN, LAK and HSE06, and η here in r²SCAN", "rows": ["O 90 (In4) 2.80 -1.11 1.12 -1.05 1.09 0.85", "O 159 (In3Zn) 2.80 -2.14 -2.30 -2.08 -2.51 0.93", "O 164 (In3Zn) 2.90 3.64 2.99 2.75 3.26 0.42", "O 92 (In3) 3.04 5.12 5.48 5.02 5.80 0.44", "O 81 (In4) 3.15 2.75 3.26 2.99 3.41 0.62", "O 108 (In3Zn) 3.35 2.03 -1.98 -1.82 -2.09 0.84", "O 74 (In3) 3.44 5.04 4.41 4.04 4.69 0.63", "In 33 (5 O) 3.45 118 104 102 111 0.28", "O 146 (In3Zn) 3.51 1.95 1.68 1.54 1.75 0.47", "O 151 (In2Zn2) 3.55 3.80 3.40 3.29 3.50 0.98", "In 46 (5 O) 3.56 -136 -161 -159 -168 0.14", "O 73 (In3) 3.65 5.73 5.10 4.70 5.35 0.30", "In 24 (5 O) 3.77 -198 -199 -198 -212 0.83", "In 28 (6 O) 3.79 -130 -122 -120 -128 0.95", "Zn 61 (4 O) 3.85 22.1 23.5 23.9 23.9 0.23", "In 7 (6 O) 3.93 143 -191 -190 -202 0.82", "In 6 (6 O, was 4 O) 3.95 172 254 250 267 0.16"]}, "run_times": ["r²SCAN ground state, with core levels and field gradients, in VASP, 2 runs (167 to 168 atoms): 589 to 682 s each on 16 vCPUs (AMD EPYC, Intel Xeon).", "LAK ground state, with core levels and field gradients, in VASP (167 atoms): 850 s on 16 vCPUs (Intel Xeon).", "HSE06 ground state, with core levels and field gradients, in VASP (167 atoms): 2,296 s on 16 vCPUs (Intel Xeon)."]}